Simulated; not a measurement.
{"formula": "SiC6N4H8F6", "space_group": "Cmmm", "property": "band gap", "method": {"name": "HSE06, without phonons or spin–orbit coupling, but for the values that name the coupling", "program": "dft", "known_error": "In our tests on crystals of molecules or rare-gas atoms, HSE06's gap was 2 to 4.6 eV narrower than our G₀W₀'s and 3.8 narrower than one measured band gap, though 0.3 above one edge of absorption."}, "notes": ["Coordinates of k are in the reciprocal axes of the conventional cell."], "values": {"band_gap_eV": 4.52, "gap_type": "direct", "valence_top_at": "zone-boundary point k = (0, 0, 0.5)", "conduction_bottom_at": "zone-boundary point k = (0, 0, 0.5)", "least_direct_gap_eV": 4.52, "band_gap_with_spin_orbit_eV": 4.52}, "structure": {"cell": {"a": 6.262, "b": 10.718, "c": 6.721}, "sites": [["Si", "2a", 0, 0, 0], ["C", "4j", 0, 0.4326, 0.5], ["C", "8n", 0, 0.3538, 0.3343], ["N", "8n", 0, 0.2366, 0.4003], ["H", "8n", 0, 0.1537, 0.3231], ["H", "8n", 0, 0.3746, 0.1775], ["F", "4g", 0.2673, 0, 0], ["F", "4i", 0, 0.1571, 0], ["F", "4k", 0, 0, 0.2586]], "relaxed_in": "r²SCAN+rVV10", "starting_structure": "a measured one from the Crystallography Open Database"}, "ground_state": {"method": "r²SCAN+rVV10", "program": "dft", "energy_above_hull_meV_per_atom": 196, "band_gap_eV": 3.67, "magnetic_order": "none"}, "notes_on_the_results": {"notes": ["The valence bands are as high at Γ, to within 0.01 eV.", "Spin–orbit coupling doesn't change the gap in r²SCAN on this structure, and so is taken not to change HSE06's."]}, "run_times": {"this_property": ["HSE06 single point with band energies (25 atoms, 3×3×3 k-mesh, bands at 5 k-points): 7 s on 16 vCPUs (AMD EPYC).", "r²SCAN single point (25 atoms, 48 k-points): 7 s on 4 vCPUs (AMD EPYC).", "r²SCAN single point (25 atoms, 180 k-points): 8 s on 16 vCPUs (AMD EPYC).", "r²SCAN single point with band energies (25 atoms, 48 k-points, bands at 70 k-points): 9 s on 16 vCPUs (AMD EPYC).", "r²SCAN single point with band energies (25 atoms, 48 k-points, bands at 16 k-points): 8 s on 4 vCPUs (AMD EPYC).", "r²SCAN+SOC single point with band energies (25 atoms, 48 k-points, with a search for the band edges over many further k-points): 10 s on 16 vCPUs (AMD EPYC).", "Together these used 10 vCPU-minutes.", "Of these, the runs added for a study of the band edges with spin–orbit coupling (methods run: r²SCAN, r²SCAN+SOC) used 8.2 vCPU-minutes.", "A calculation may also rest on runs that weren't added for it."]}}